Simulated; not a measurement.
{"formula": "Ti6Co2Rh", "space_group": "Immm", "property": "relaxed structure and formation energy", "method": {"name": "r²SCAN", "program": "dft", "known_error": "On alloys and other crystals with few anions or none in our tests, it missed measured formation enthalpies by 0.05 eV per atom and volumes by 1.5% on average. Its competing phases and elements may have used any of our builds. Put on one zero, their energies agreed within 0.13 meV per atom in nine of ten, but about one magnetic run in fifty ended in another state."}, "notes": ["A learned potential took the relaxation's first steps, and DFT finished it. No distortion of lower symmetry was looked for, except any that an order of spins or orbitals brings, so the crystal may be unstable against one.", "The hull is built from a list of measured and predicted phases of these elements, in the same method. Most of those were relaxed by a learned potential and then loosely by DFT, which in a few left the potential's cell as it was.", "In our tests the cohesive energies of 22 transition metals missed by 0.4 eV per atom on average, and a compound carries its elements' errors in proportion.", "The states at the Fermi level are averaged over about 0.1 eV.", "A label such as Ti1 counts that element's sites, in the structure's order.", "The formation energy is relative to ω-Ti (lower in r²SCAN than its usual form), ferromagnetic fcc Co (lower in r²SCAN than its usual form) and fcc Rh.", "Our list of phases has no other structure of this formula, so none was compared.", "r²SCAN puts the magnetic metals Cr, Fe and Co too low in energy beside many of their compounds, so one that has been made can seem unstable, most of all where that element is among its competing phases. In our tests, the formation energies of CoSb, Co₂P, Zr₂Co, HfCo₂, FeGe, FeSi and Cr₃Si lay about 0.1 to 0.2 eV per atom above measured ones, but those of Pt's alloys with Cr or Fe (CrPt₃, FePt, FePt₃ and Fe₃Pt) lay about as far below."], "caution": "Some of these results are doubtful; see the notes after them.", "values": {"formation_energy_eV_per_atom": -0.31, "energy_above_hull_meV_per_atom": 94, "cohesive_energy_eV_per_atom": 5.09, "band_gap_eV": 0.0, "states_at_fermi_level_per_eV_per_atom": 0.88, "unenhanced_sommerfeld_coefficient_mJ_per_K2_per_mol_of_atoms": 2.08, "density_g_per_cm3": 6.21, "volume_Å3_per_atom": 15.08, "magnetic_order": "ferromagnetic", "kind_of_order_is_decided_in_this_method": false, "net_moment_μB_per_formula_unit": 0.32, "dimensions_of_bonding": 3, "is_polar": false, "nearest_neighbours_Å": {"Ti–Co": 2.3, "Ti–Rh": 2.54}, "neighbours": {"Ti1": "3 Co (1 at 2.30 and 2 at 2.58 Å), 1 Rh at 2.75 Å and 9 Ti at 2.86 to 3.05 Å", "Ti2": "3 Co (2 at 2.58 and 1 at 2.74 Å), 2 Rh at 2.79 and 3.11 Å and 9 Ti at 2.91 to 3.08 Å", "Ti3": "2 Co at 2.31 and 2.58 Å, 2 Rh at 2.54 and 2.66 Å and 9 Ti at 2.91 to 3.24 Å", "Co1": "8 Ti (2 at 2.31, 4 at 2.58 and 2 at 2.74 Å), 1 Co at 2.39 Å and 1 Rh at 2.84 Å", "Co2": "8 Ti (2 at 2.30 and 6 at 2.58 Å) and 1 Co at 2.38 Å", "Rh1": "8 Ti (4 at 2.54 and 4 at 2.79 Å) and 2 Co at 2.84 Å", "Rh2": "12 Ti (4 at 2.66, 4 at 2.75 and 4 at 3.11 Å) [icosahedron]"}, "lowest_mixture_of_other_formulas": [{"formula": "TiCo", "space_group": "Pm-3m", "share_of_atoms": 0.444, "formation_energy_eV_per_atom": -0.408, "structure_is_from": "the Materials Project"}, {"formula": "Ti2Rh", "space_group": "I4/mmm", "share_of_atoms": 0.333, "formation_energy_eV_per_atom": -0.667, "structure_is_from": "the Materials Project"}, {"formula": "Ti", "share_of_atoms": 0.222}], "energy_above_that_mixture_meV_per_atom": 94}, "structure": {"cell": {"a": 8.063, "b": 8.152, "c": 8.261}, "sites": [["Ti", "8l", 0, 0.1753, 0.2158], ["Ti", "8m", 0.318, 0, 0.287], ["Ti", "8n", 0.2992, 0.2405, 0], ["Co", "4e", 0.1479, 0, 0], ["Co", "4g", 0, 0.3538, 0], ["Rh", "2b", 0, 0.5, 0.5], ["Rh", "2c", 0.5, 0.5, 0]], "relaxed_in": "r²SCAN", "before_relaxation": {"source": "a calculated one from the Alexandria database", "space_group": "Immm", "cell": {"a": 8.081, "b": 8.232, "c": 8.255}, "sites": [["Ti", "8l", 0, 0.1765, 0.2174], ["Ti", "8m", 0.3157, 0, 0.2862], ["Ti", "8n", 0.299, 0.242, 0], ["Co", "4e", 0.1476, 0, 0], ["Co", "4g", 0, 0.3554, 0], ["Rh", "2b", 0, 0.5, 0.5], ["Rh", "2c", 0.5, 0.5, 0]]}}, "notes_on_the_results": {"notes": ["The magnetic order is undecided, since the lowest states are too close to rank with confidence. DFT often gives a metal weak moments that the real one lacks, so this one's may not be real."]}, "run_times": {"relaxation_and_ground_state": ["The learned potential PET-OMat, first guess at the structure, which DFT may not use (18 atoms): 11 s on 4 vCPUs (AMD EPYC).", "r²SCAN single point, 2 runs (18 atoms): 31 s (192 k-points, light settings) and 34 s (32 k-points, spin-polarised) on 4 vCPUs (Intel Xeon).", "r²SCAN single point, 9 runs: from 22 s to 3.2 min (both of those: 18 atoms, 192 k-points, spin-polarised, light settings) on 16 vCPUs, summing to 9.3 min.", "r²SCAN relaxation (18 atoms, 192 k-points, spin-polarised, 8 steps): 54 s on 16 vCPUs (AMD EPYC).", "r²SCAN single point with band energies (18 atoms, 7×7×7 k-mesh, bands at 136 k-points, spin-polarised): 74 s on 16 vCPUs (Intel Xeon).", "Together these used 3.1 vCPU-hours."]}}